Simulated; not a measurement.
{"subject": "A step of wet etching: the Si–H bond of Si–H on the dimer of a nine-atom cage cut from Si(100) and capped with H, attacked in water by peracetic acid, as an oxidant, with 3 further water molecules", "context": "The cluster is a free molecule that stands for one site of silicon, with no lattice to hold it. The etchant is met in mixtures of HF, H₂O₂ and acetic acid. Clusters and etchants are crossed systematically, so this needn't be a workable etch, and one step's rate isn't a film's etch rate.", "cluster_smiles": "[SiH2]1[SiH]2[SiH2][SiH]3[SiH2][SiH]1[SiH2][Si:1]3([H:2])[SiH2]2", "etchant_smiles": "[OH:3][O:4]C(C)=O", "numbered_atoms": "1 is the centre, 2 leaves it, and 3 or an atom like it attacks, and parts from 4. Protons on N, O, S and halogens are free to move, so the names are of the starting forms.", "total_charge": 0, "method": {"search": "A learned potential (OrbMol-v2), with a correction for the solvent that we fitted to DFT, searched at random for the complexes, intermediates and saddles, with protons passing directly or by way of the other molecules. It kept only paths on which the named etchant breaks the named bond, though a water may bind the centre too, and which leave the cluster's other bonds whole. So an attack by another of the molecules, on another bond or on a capping group may be faster. Most of that search ran on a quicker network that we taught to copy the potential, which then refined the lowest. A further search sought only a 1,2-shift, in which the oxidant's O binds one end of the bond, and the other end moves on to it as the oxidant splits. All structures are closed shells, so no path by way of radicals, or of the solid's own electrons and holes, was searched.", "structures_and_vibrations": "B3LYP-D4 in PySCF, in a C-PCM continuum of water with SMD's radii (but at least 2 Å for metals), then converged the lowest candidates, followed each saddle downhill to both its ends by relaxations in short steps, and gave the vibrations, by differences of its forces. Its basis is def2-SVP on H to F, and def2-TZVP on heavier atoms without the main groups' f functions, with diffuse functions on N, chalcogens and halogens. Every structure, vibration and energy here is from DFT or beyond. ", "energies": "Final energies are single points by PySCF, in the def2-TZVPD basis with density fitting, in SMD's continuum of water at 25 °C, with SMD18's radii for Br and I and at least 2 Å for each metal. Elements past Kr have def2's scalar-relativistic core potentials, and there is no other relativity, no spin–orbit coupling and no counterpoise correction. The second continuum is C-PCM, with 1.2 times the van der Waals radii (1.32 Å for H, and at least 2.4 Å for metals) and no surface tensions. The values in a vacuum are on the same structures. There most ions with two or more negative charges don't bind their last electrons, which only the basis holds in. CCSD(T) is a composite estimate of its basis limit in a vacuum, with ωB97M-V's solvation energy added: Hartree–Fock in quadruple zeta, MP2's correlation extrapolated from triple and quadruple zeta (both by PySCF), and Psi4's DLPNO-CCSD(T) less its local MP2 in triple zeta, with its normal cut-offs, but for a tight one on pairs and looser ones on triples. The bases are jun-cc-pV(n+d)Z for H, B to F and Al to Cl, cc-pwCVnZ for the d block, and aug-cc-pwCVnZ less its highest diffuse shell for the heavier p block, with core potentials from Cu on. The d block's outer cores and the heavier p block's d shells are correlated, and other cores are frozen. On 14 small reactions of ours, the local approximation was 0.014 eV (0.6% of their mean size) from canonical CCSD(T) on average, and at most 0.04 eV (3%), and bound every complex a little too weakly.", "charges_and_bond_orders": "Charges, Wiberg's bond orders (both in intrinsic atomic orbitals) and frontier levels are ωB97M-V's in SMD. Atoms are numbered by their lines in that point's own structure, and angles are in degrees.", "free_energies": "A free energy adds to each method's energy the zero-point and thermal terms of a rigid rotor and harmonic oscillator, with Grimme's free-rotor entropy for soft modes, at 1 mol/L. Each state is the lowest arrangement that was found for it, with no symmetry number or entropy of conformers, so values are for one bond. Changes of conformer and of hydrogen bonds, the moves of protons away from an intermediate's centre or within the reactants' and products' complexes, and a metal's uptake of water are all taken to be fast.", "barriers_and_rates": "The barrier is the largest rise in free energy along the path, from the separate reactants, their complex, or any intermediate that is reached before that rise's top. B3LYP-D4, with estimated thermal terms, judges which minima off the path are so reached. But where such a minimum seemed deep enough to raise the barrier, and its way in lay within about 30 kJ/mol of that top, ωB97M-V at 25 °C settles it for all methods. Every method's barrier is along the path that is lowest by ωB97M-V, which needn't be its own lowest. Rates are Eyring's, with no tunnelling or recrossing. The continuum is that of pure water at 25 °C at every temperature, which is a rough stand-in for a hot or concentrated bath, and its own entropy is counted in the energy. Bringing molecules together costs a gas's entropy here, so a barrier from the separate reactants probably grows too fast with temperature, by roughly 15 kJ/mol in 100 K, and these rates give no reliable activation energy."}, "known_errors": "These calculations missed their check against measurements, in every method. On 31 measured rates of molecules in water, ωB97M-V's barriers are 13 kJ/mol (17%) off on average, which is over a hundredfold in rate. It orders 49 of 53 clearly different pairs of molecules' rates rightly, but its differences are about as far off as the measured ones are large. Against 19 etch rates of Si, Ge and their compounds, each taken as one site's barrier, it's 27 kJ/mol (30%) off, and orders only 16 of 21 clear pairs rightly, so it doesn't predict selectivities. Its 22 activation energies are 30 kJ/mol (51%) too low on average. No molecule tested an oxidation, fluoride's attack on Si, or any bond of Si or Ge but Si–O, and nothing tested HfO₂, ZrO₂, a low-k film or any III–V compound but AlN. For Si–Si and Si–H bonds, ωB97M-V's barriers are 4 kJ/mol (5%) off on average against five etch rates of silicon, in baths with no oxidant. In our oxidations by peroxides, ωB97M-V is on average 14 kJ/mol (about 12% of the barrier) above CCSD(T) at 100 highest saddles whose O–O is over 1.7 Å, by up to 49, but on average level with it at 292 shorter ones. So a barrier with a long O–O is probably too high, and its choice between two mechanisms with unlike O–O lengths is unreliable. The products' complex is the lowest oxidised form that was found, which may lie further steps beyond the last saddle. In our own tests, three new searches in place of the one, with an earlier and less thorough way of following them up, moved 102 barriers by 4 kJ/mol (6%) on average, 13 of them by over 10, and by at most 26. Converging and vibrating the structures again in a triple-zeta basis on every atom moved 21 smaller cases' barriers by 1.2 kJ/mol (1.4%) on average, and by at most 4. The forces leave out the grid's response. Adding it, on a finer grid, moved 34 structures' free energies by 0.3 kJ/mol on average (0.4% of a typical barrier), and by at most 3.", "separate_reactants": {"about": "The zero of every level is the cluster alone at 1 mol/L, and the etchant together with its waters at 1 mol/L, each in the continuum.", "cluster": {"centre": "Si8", "centre's_charge": 0.04, "centre's_neighbours": [{"atoms": "Si8–H21", "group": "H, which leaves", "length_ang": 1.489, "bond_order": 0.96, "charge": -0.08}, {"atoms": "Si8–Si4", "group": "SiH(Si)(Si)", "length_ang": 2.376, "bond_order": 0.98, "charge": 0.05, "angle_from_the_leaving_atom": 114}, {"atoms": "Si8–Si7", "group": "SiH₂(Si)", "length_ang": 2.353, "bond_order": 0.99, "charge": 0.24, "angle_from_the_leaving_atom": 114}, {"atoms": "Si8–Si9", "group": "SiH₂(Si)", "length_ang": 2.353, "bond_order": 0.99, "charge": 0.24, "angle_from_the_leaving_atom": 114}], "highest_filled_eV": -8.945, "lowest_empty_eV": 0.28}, "etchant_with_its_waters": {"molecules": "C₂H₄O₃ + 3 H₂O", "highest_filled_eV": -11.032}}, "mechanism": "oxidation in one step", "lowest_path_found": [{"point": "the reactants' complex", "molecules": "Si₉H₁₄ + C₂H₄O₃ + 3 H₂O", "free_energy_at_25_C_kJ_per_mol": {"ωB97M-V": 22.9, "PBE0-D3(BJ)": 23.1, "r²SCAN-D4": 25.3, "LC-ωPBE-D3(BJ)": 20.9, "ωB97M-V in C-PCM": 32.6}, "energy_without_thermal_terms_by_ωB97M-V_kJ_per_mol": -31.6, "centre": "Si8", "centre's_charge": 0.04, "centre's_neighbours": [{"atoms": "Si8–H9", "group": "H, which leaves", "length_ang": 1.484, "bond_order": 0.96, "charge": -0.08}, {"atoms": "Si8–Si4", "group": "SiH(Si)(Si)", "length_ang": 2.374, "bond_order": 0.98, "charge": 0.04, "angle_from_the_leaving_atom": 114}, {"atoms": "Si8–Si7", "group": "SiH₂(Si)", "length_ang": 2.351, "bond_order": 0.99, "charge": 0.25, "angle_from_the_leaving_atom": 114}, {"atoms": "Si8–Si10", "group": "SiH₂(Si)", "length_ang": 2.353, "bond_order": 0.99, "charge": 0.24, "angle_from_the_leaving_atom": 113}]}, {"point": "saddle 1", "what": "Between the two ends of its descents, Si8–O11 forms, H9–O11 forms, Si8–H9 breaks, O11–O12 breaks and H41 moves from O18 to O15.", "unstable_mode_per_cm": "571i", "that_mode_mostly_changes": ["H9–O11", "O11–O12"], "free_energy_at_25_C_kJ_per_mol": {"ωB97M-V": 135.5, "PBE0-D3(BJ)": 116.4, "r²SCAN-D4": 86.0, "LC-ωPBE-D3(BJ)": 153.8, "ωB97M-V in C-PCM": 148.4}, "energy_without_thermal_terms_by_ωB97M-V_kJ_per_mol": 81.6, "centre": "Si8", "centre's_charge": 0.4, "centre's_neighbours": [{"atoms": "Si8–H9", "group": "H, which leaves", "length_ang": 1.557, "bond_order": 0.66, "charge": -0.1}, {"atoms": "Si8–Si4", "group": "SiH(Si)(Si)", "length_ang": 2.391, "bond_order": 0.92, "charge": -0.02, "angle_from_the_leaving_atom": 129}, {"atoms": "Si8–Si7", "group": "SiH₂(Si)", "length_ang": 2.437, "bond_order": 0.82, "charge": 0.12, "angle_from_the_leaving_atom": 89}, {"atoms": "Si8–Si10", "group": "SiH₂(Si)", "length_ang": 2.36, "bond_order": 0.94, "charge": 0.19, "angle_from_the_leaving_atom": 123}, {"atoms": "Si8–O11", "group": "O(O)", "length_ang": 1.814, "bond_order": 0.44, "charge": -0.55, "hydrogen_bonds_accepted": 1, "angle_from_the_leaving_atom": 63}], "other_changing_bonds": [{"atoms": "H9–O11", "length_ang": 1.779, "bond_order": 0.17}, {"atoms": "O11–O12", "length_ang": 1.677, "bond_order": 0.69}, {"atoms": "O15–H41", "length_ang": 1.531, "bond_order": 0.18}, {"atoms": "O18–H41", "length_ang": 1.026, "bond_order": 0.64}]}, {"point": "the products' complex", "molecules": "Si₉H₁₄O + C₂H₄O₂ + 3 H₂O", "free_energy_at_25_C_kJ_per_mol": {"ωB97M-V": -389.2, "PBE0-D3(BJ)": -386.8, "r²SCAN-D4": -381.9, "LC-ωPBE-D3(BJ)": -393.8, "ωB97M-V in C-PCM": -379.2}, "energy_without_thermal_terms_by_ωB97M-V_kJ_per_mol": -453.3, "centre": "Si8", "centre's_charge": 0.55, "centre's_neighbours": [{"atoms": "Si8–H9", "group": "H(O), which leaves", "length_ang": 2.294, "bond_order": 0, "charge": 0.39}, {"atoms": "Si8–Si4", "group": "SiH(Si)(Si)", "length_ang": 2.379, "bond_order": 0.95, "charge": 0.01}, {"atoms": "Si8–Si7", "group": "SiH₂(Si)", "length_ang": 2.36, "bond_order": 0.95, "charge": 0.18}, {"atoms": "Si8–Si10", "group": "SiH₂(Si)", "length_ang": 2.361, "bond_order": 0.94, "charge": 0.19}, {"atoms": "Si8–O11", "group": "OH", "length_ang": 1.669, "bond_order": 0.76, "charge": -0.88, "hydrogen_bonds_accepted": 1}]}], "barrier": {"at_25_C_kJ_per_mol": {"ωB97M-V": 135.5, "PBE0-D3(BJ)": 116.4, "r²SCAN-D4": 86.0, "LC-ωPBE-D3(BJ)": 153.8, "ωB97M-V in C-PCM": 148.4}, "range_over_the_methods_kJ_per_mol": 67.8, "that_range_as_percent_of_ωB97M-V's_barrier": 50, "by_ωB97M-V_it_runs": "from the separate reactants to saddle 1", "its_parts_by_ωB97M-V_kJ_per_mol": {"energy_in_a_vacuum": 95.5, "the_continuum": -13.9, "zero_point_energy": -2.0, "thermal_enthalpy": 1.0, "minus_T_times_entropy": 54.9}, "the_same_rise_by_the_structures'_B3LYP-D4_kJ_per_mol": 123.2}, "rates": [{"celsius": 25, "barrier_by_ωB97M-V_kJ_per_mol": 135.5, "log10_of_the_rate_per_second_with_1_mol_per_L_of_etchant": {"ωB97M-V": -10.9, "PBE0-D3(BJ)": -7.6, "r²SCAN-D4": -2.3, "LC-ωPBE-D3(BJ)": -14.1, "ωB97M-V in C-PCM": -13.2}, "log10_of_the_dilute_rate_constant_from_the_separate_reactants_by_ωB97M-V_L_per_mol_s": -10.9}, {"celsius": 80, "barrier_by_ωB97M-V_kJ_per_mol": 146.1, "log10_of_the_rate_per_second_with_1_mol_per_L_of_etchant": {"ωB97M-V": -8.7, "PBE0-D3(BJ)": -5.9, "r²SCAN-D4": -1.4, "LC-ωPBE-D3(BJ)": -11.4, "ωB97M-V in C-PCM": -10.6}}], "rival_saddles": [{"between_the_same_states_as": "saddle 1", "point": "saddle 2", "what": "Between the two ends of its descents, Si8–O11 forms, H9–O11 forms, Si8–H9 breaks, O11–O12 breaks, H36 moves from O16 to O12 and H39 moves from O11 to O16.", "unstable_mode_per_cm": "796i", "that_mode_mostly_changes": ["H9–O11", "Si8–H9"], "free_energy_at_25_C_kJ_per_mol": {"ωB97M-V": 140.2, "PBE0-D3(BJ)": 107.1, "r²SCAN-D4": 71.2, "LC-ωPBE-D3(BJ)": 159.6, "ωB97M-V in C-PCM": 147.1}, "energy_without_thermal_terms_by_ωB97M-V_kJ_per_mol": 96.2, "centre": "Si8", "centre's_charge": 0.07, "centre's_neighbours": [{"atoms": "Si8–H9", "group": "H, which leaves", "length_ang": 1.595, "bond_order": 0.63, "charge": 0.03}, {"atoms": "Si8–Si4", "group": "SiH(Si)(Si)", "length_ang": 2.374, "bond_order": 0.96, "charge": 0.06, "angle_from_the_leaving_atom": 110}, {"atoms": "Si8–Si7", "group": "SiH₂(Si)", "length_ang": 2.344, "bond_order": 0.99, "charge": 0.25, "angle_from_the_leaving_atom": 114}, {"atoms": "Si8–Si10", "group": "SiH₂(Si)", "length_ang": 2.348, "bond_order": 0.98, "charge": 0.24, "angle_from_the_leaving_atom": 112}, {"atoms": "Si8–O11", "group": "OH(O)", "length_ang": 2.911, "bond_order": 0.12, "charge": -0.44, "hydrogen_bonds_accepted": 0, "angle_from_the_leaving_atom": 9}], "other_changing_bonds": [{"atoms": "H9–O11", "length_ang": 1.354, "bond_order": 0.29}, {"atoms": "O11–O12", "length_ang": 1.764, "bond_order": 0.6}, {"atoms": "O11–H39", "length_ang": 1.02, "bond_order": 0.67}]}], "net_reaction": {"about": "That bond's reaction with the neutral reagent, between separate molecules in the continuum with no explicit water, each at 1 mol/L but for water, which is pure. The path's own products may differ from these, as by taking up water. Against eight measured equilibria, ωB97M-V's net reactions are 28 kJ/mol (109%) too favourable for the four in which HF replaces a borate's OH, and 6 (47%) off on average for the rest.", "smiles": "CC(=O)OO + [SiH2]1[SiH]2[SiH2][SiH]3[SiH2][SiH]1[SiH2][SiH]3[SiH2]2 >> CC(=O)O + O[Si]12[SiH2][SiH]3[SiH2][SiH]([SiH2][SiH]1[SiH2]3)[SiH2]2", "free_energy_at_25_C_kJ_per_mol": {"ωB97M-V": -397.9, "PBE0-D3(BJ)": -390.0, "r²SCAN-D4": -385.4, "LC-ωPBE-D3(BJ)": -399.5, "CCSD(T)": -405.0, "ωB97M-V in C-PCM": -393.4}, "energy_without_thermal_terms_by_ωB97M-V_kJ_per_mol": -405.8}, "other_saddles_or_held_points": {"about": "These are the structures' own B3LYP-D4 energies, with no thermal terms, above the reactants' complex. None is on the paths above.", "list": [{"between": ["the products' complex", "an adduct"], "is_a_saddle": true, "energy_kJ_per_mol": 104.5, "changing_bonds_ang": ["Si–H 1.56", "H–O 1.78", "O–O 1.67", "O–H 1.52", "O–H 1.03"]}]}, "starts_in_the_search": 10480, "doubts": ["Some of these results are doubtful; see the notes after them."], "series": ["Si–H on cages cut from silicon, in which what changes is the site", "Si–H on the dimer of a nine-atom cage cut from Si(100) and capped with H with each etchant"], "structures_ang": {"the separate cluster": ["Si 0.179 0.973 -2.211", "Si -1.474 -0.580 -1.582", "Si -2.588 0.202 0.332", "Si -0.836 0.200 1.903", "Si 0.384 2.157 1.434", "Si 1.636 1.467 -0.430", "Si 2.528 -0.532 0.420", "Si 0.584 -1.581 1.232", "Si -0.446 -2.489 -0.679", "H 0.963 0.425 -3.353", "H -0.476 2.228 -2.677", "H -2.379 -0.870 -2.729", "H -3.673 -0.747 0.709", "H -3.185 1.555 0.165", "H -1.294 0.101 3.315", "H 1.299 2.521 2.551", "H -0.507 3.316 1.160", "H 2.668 2.452 -0.860", "H 3.221 -1.360 -0.605", "H 3.495 -0.233 1.513", "H 0.843 -2.577 2.307", "H 0.540 -3.127 -1.593", "H -1.480 -3.500 -0.323"], "the reactants' complex": ["Si 2.546 -3.729 0.885", "Si 3.427 -1.777 -0.092", "Si 3.014 0.064 1.307", "Si 0.663 0.113 1.302", "Si 0.026 -1.589 2.795", "Si 0.269 -3.489 1.437", "Si -0.919 -2.795 -0.467", "Si 0.053 -0.688 -0.848", "H -0.809 0.244 -1.618", "Si 2.090 -1.169 -1.923", "O -2.607 3.255 -1.773", "O -1.287 2.994 -2.256", "C -0.326 3.251 -1.345", "C 1.034 3.033 -1.935", "O -0.554 3.624 -0.212", "O -2.557 2.855 1.604", "O -3.635 0.861 -1.639", "O -3.104 0.259 0.938", "H 3.317 -4.058 2.117", "H 2.709 -4.867 -0.062", "H 4.866 -1.972 -0.428", "H 3.596 1.294 0.700", "H 3.574 -0.089 2.677", "H 0.098 1.444 1.640", "H -1.386 -1.447 3.245", "H 0.898 -1.620 4.001", "H -0.247 -4.745 2.051", "H -0.741 -3.704 -1.632", "H -2.373 -2.703 -0.164", "H 1.943 -2.251 -2.935", "H 2.662 0.028 -2.599", "H -2.905 1.175 1.258", "H 0.988 2.492 -2.888", "H 1.497 4.020 -2.096", "H 1.648 2.482 -1.209", "H -2.082 2.941 2.444", "H -1.918 3.159 0.924", "H -2.998 2.316 -1.739", "H -3.133 0.250 -2.201", "H -3.458 0.561 -0.706", "H -3.879 -0.024 1.444"], "saddle 1": ["Si -0.807 1.440 4.220", "Si 1.123 1.741 2.914", "Si 1.910 -0.360 2.220", "Si 0.146 -1.079 0.841", "Si -1.511 -1.804 2.338", "Si -2.433 0.240 3.022", "Si -2.691 1.174 0.883", "Si -0.557 0.919 -0.267", "H -1.307 1.084 -1.622", "Si 0.524 2.695 0.848", "O 0.437 0.767 -1.777", "O 2.087 0.515 -1.614", "C 2.497 -0.654 -2.008", "C 3.957 -0.898 -1.715", "O 1.800 -1.525 -2.545", "O -2.512 -2.063 -1.941", "O -0.422 0.785 -4.399", "O -0.534 -1.634 -3.560", "H -1.352 2.773 4.610", "H -0.461 0.725 5.483", "H 2.133 2.538 3.670", "H 3.176 -0.195 1.451", "H 2.190 -1.285 3.354", "H 0.581 -2.172 -0.073", "H -0.954 -2.638 3.440", "H -2.552 -2.616 1.644", "H -3.673 0.090 3.840", "H -3.216 2.573 0.934", "H -3.756 0.371 0.197", "H -0.361 3.881 1.038", "H 1.758 3.176 0.159", "H -0.638 -0.708 -3.985", "H 4.008 -1.582 -0.852", "H 4.422 -1.393 -2.579", "H 4.488 0.029 -1.467", "H -2.292 -2.607 -1.167", "H -2.942 -1.272 -1.578", "H -1.246 1.286 -4.510", "H -0.091 1.024 -3.500", "H -1.288 -1.771 -2.888", "H 0.359 -1.570 -3.060"], "the products' complex": ["Si -2.512 1.226 -3.219", "Si -1.159 -0.537 -3.989", "Si -1.675 -2.500 -2.806", "Si -1.050 -1.894 -0.620", "Si -2.833 -0.565 0.146", "Si -2.338 1.486 -0.888", "Si -0.079 1.725 -0.285", "Si 0.769 -0.388 -0.905", "H 2.822 -0.196 0.100", "Si 1.048 -0.221 -3.243", "O 2.126 -0.897 -0.076", "O 1.552 0.182 3.196", "C 0.369 -0.127 3.337", "C -0.683 0.799 3.868", "O -0.076 -1.332 3.032", "O 3.885 1.031 0.375", "O 2.792 2.483 2.417", "O 1.840 -2.720 1.918", "H -2.105 2.492 -3.892", "H -3.932 0.959 -3.586", "H -1.279 -0.675 -5.467", "H -3.107 -2.896 -2.894", "H -0.848 -3.626 -3.322", "H -0.738 -3.058 0.253", "H -4.152 -1.123 -0.261", "H -2.829 -0.410 1.626", "H -3.199 2.613 -0.430", "H 0.604 2.838 -1.001", "H 0.020 1.980 1.175", "H 1.911 -1.317 -3.770", "H 1.639 1.079 -3.663", "H 0.668 -1.903 2.640", "H -0.266 1.799 4.038", "H -1.521 0.851 3.157", "H -1.077 0.392 4.813", "H 3.508 1.628 1.072", "H 3.982 1.587 -0.413", "H 2.248 1.748 2.785", "H 2.149 3.138 2.105", "H 1.505 -3.538 1.518", "H 2.021 -2.114 1.156"], "saddle 2": ["Si 1.757 -1.652 4.128", "Si 1.966 0.609 3.504", "Si 3.738 0.863 1.983", "Si 2.979 -0.449 0.181", "Si 3.379 -2.684 0.808", "Si 1.572 -3.072 2.259", "Si -0.199 -2.372 0.875", "Si 0.617 -0.250 0.305", "H 0.046 0.327 -1.068", "Si 0.154 1.174 2.114", "O -0.556 0.398 -2.279", "O -1.277 0.609 -3.874", "C -1.863 1.766 -4.003", "C -2.379 2.001 -5.409", "O -1.993 2.611 -3.116", "O -2.521 -1.178 -1.553", "O -3.400 0.349 0.490", "O -2.286 2.688 -0.378", "H 0.556 -1.810 4.993", "H 2.951 -2.050 4.925", "H 2.072 1.478 4.709", "H 3.878 2.294 1.598", "H 5.044 0.378 2.504", "H 3.537 -0.065 -1.143", "H 4.710 -2.841 1.452", "H 3.302 -3.601 -0.362", "H 1.449 -4.490 2.698", "H -1.519 -2.299 1.552", "H -0.293 -3.269 -0.306", "H 0.214 2.607 1.714", "H -1.180 0.890 2.703", "H -2.959 1.205 0.257", "H -1.773 2.804 -5.857", "H -2.316 1.104 -6.036", "H -3.420 2.349 -5.343", "H -3.213 -1.196 -2.231", "H -2.911 -0.672 -0.790", "H -3.003 0.077 1.331", "H -1.309 -0.239 -2.019", "H -1.467 3.021 0.019", "H -2.083 2.585 -1.337"]}, "notes_on_the_results": {"doubts": ["By PBE0-D3(BJ) and r²SCAN-D4, saddle 2 is lower than saddle 1, so their own lowest path would cross that one."]}, "run_times": ["search by a learned potential (OrbMol-v2) plus a model of solvation, 2 runs (41 atoms): 381 to 1,503 s each on 32 vCPUs (AMD EPYC).", "convergence of saddles, with the descents to their ends, by B3LYP-D4 in C-PCM water, in PySCF, 3 runs (41 atoms): 2,725 to 3,130 s each on 32 vCPUs (AMD EPYC).", "relaxation of the lowest candidates by B3LYP-D4 in C-PCM water, in PySCF, 2 runs (41 atoms): 1,343 to 1,477 s each on 32 vCPUs (Intel Xeon).", "vibrations by B3LYP-D4 in C-PCM water, in PySCF, 10 runs (23 to 41 atoms): 396 to 2,160 s each on 32 vCPUs (AMD EPYC, Intel Xeon).", "def2-TZVPD single points in PySCF, in four functionals in SMD water, and in ωB97M-V also in C-PCM and a vacuum, 5 runs (41 atoms): 1,135 to 1,492 s each on 16 vCPUs (AMD EPYC).", "search by a learned potential (OrbMol-v2) plus a model of solvation, 4 runs (18 to 24 atoms): 33 to 634 s each on 16 vCPUs (AMD EPYC).", "relaxation of the lowest candidates by B3LYP-D4 in C-PCM water, in PySCF, 2 runs (23 to 24 atoms): 46 to 134 s each on 16 vCPUs (AMD EPYC).", "relaxation of the lowest candidates by B3LYP-D4 in C-PCM water, in PySCF, 3 runs (8 to 18 atoms): 30 to 246 s each on 4 vCPUs (AMD EPYC).", "vibrations by B3LYP-D4 in C-PCM water, in PySCF (18 atoms): 214 s on 16 vCPUs (AMD EPYC).", "search by a learned potential (OrbMol-v2) plus a model of solvation, 2 runs (8 to 9 atoms): 22 to 279 s each on 4 vCPUs (AMD EPYC).", "vibrations by B3LYP-D4 in C-PCM water, in PySCF, 2 runs (8 to 9 atoms): 50 to 58 s each on 4 vCPUs (AMD EPYC).", "def2-TZVPD single points in PySCF, in four functionals in SMD water, and in ωB97M-V also in C-PCM and a vacuum, 5 runs (8 to 24 atoms): 44 to 795 s each on 4 vCPUs (AMD EPYC)."]}